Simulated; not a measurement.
{"formula": "Ca2CuZn", "space_group": "Amm2", "property": "orbital make-up of the electronic states", "method": {"name": "r²SCAN, with Löwdin's projections of the states", "program": "our DFT code", "known_error": "In our tests on 61 crystals, our DFT code and VASP agreed within 0.05 eV on a centre and 1 point on a share nine times in ten, but another choice of orbitals often changes a share by 10 to 60% of itself, and typically moves a centre by 0.1 eV, or by 0.3 for an early metal's d and 0.7 for a metal's p."}, "notes": ["Our DFT code projects the states on free atoms' orbitals, made orthogonal by Löwdin's method, and our own script averages over energy, so counts and shares are approximate.", "A shell's centre is the mean energy of the middle 80% of its filled states, over all its element's atoms, and its marks are the means around their 10% and 90% points. Its count includes its share of the bonds, so a formally empty shell has one too.", "In our tests against measurement (in arXiv:1505.05245 and arXiv:2007.11150), r²SCAN put the d states of Zn and Cd 1.6 to 3.2 eV too high.", "Energies are from the Fermi level, and states are counted down to −12 eV, or −17 for Zn 3d. A shell may have gaps between its marks, so its centre is a mean and needn't be a level. Weight in a distant band can pull a mark far out, and the centre too.", "Densities of states are of both spins, and are converged to about 5%, except beside narrow peaks and in dips. Those at the Fermi level are averaged over about 0.1 eV, so beside a steep edge they take in its tail.", "The empty d shell of Ca is projected on for the shares, and not for the counts.", "The d shell of Ca is wide enough to take in part of the neighbours' states, so its weight at the Fermi level can be too high."], "caution": "Some of these results are doubtful; see the notes after them.", "structure": {"cell": {"a": 4.278, "b": 4.265, "c": 10.95}, "sites": [["Ca", "2a", 0, 0, 0], ["Ca", "2b", 0.5, 0, 0.2874], ["Cu", "2a", 0, 0, 0.7008], ["Zn", "2b", 0.5, 0, 0.5859]], "relaxed_in": "r²SCAN", "starting_structure": "a calculated one from the Open Quantum Materials Database"}, "values": {"filled_shells": {"Cu 3d": {"electrons_per_atom": 9.9, "centre_eV": -3.03, "lower_mark_eV": -3.3, "upper_mark_eV": -2.7}, "Zn 3d": {"electrons_per_atom": 10.0, "centre_eV": -7.42, "lower_mark_eV": -7.5, "upper_mark_eV": -7.4}}, "states_at_the_fermi_level_per_eV_per_atom": 0.62, "mean_states_per_eV_per_atom_in_ranges_from_the_fermi_level": {"−1.5 to 0 eV": 0.45, "−0.3 to 0 eV": 0.64, "0 to 0.3 eV": 0.66, "0 to 1.5 eV": 0.84}, "shares_at_the_fermi_level_percent": {"Ca 3d": 47, "Cu 3d": 2, "the rest": 50}, "states_at_the_fermi_level_per_eV_per_atom_of_its_element": {"Ca 3d": 0.58, "Cu 3d": 0.059, "Zn 3d": 0.006}}, "ground_state": {"method": "r²SCAN", "program": "our DFT code", "energy_above_hull_meV_per_atom": 4, "magnetic_order": "none"}, "notes_on_the_results": {"notes": ["Within 1.5 eV of the Fermi level the density of states, per eV and atom and averaged over about 0.1 eV, is highest (1.07) at +1.30 eV. Within 1.5 eV of the Fermi level it is lowest (0.26) at the lower end of that range.", "The rest of the states lies in shells that aren't named, such as most elements' outer s, or in no orbital, as between the atoms. At the Fermi level it is so large that the named shells are a poor description. Most metals' empty p shells aren't projected on, so their neighbours' counts and shares take in part of that weight."]}, "run_times": {"this_property": ["Our DFT code, r²SCAN single point with density of states, 2 runs (4 atoms, 648 k-points, 4,335-point k-mesh for the density of states): 21 to 23 s each on 16 vCPUs (AMD EPYC).", "Of these, the runs added for the analysis of the shells (methods run: r²SCAN) used 6.1 vCPU-minutes.", "Of these, the runs added for the analysis of the Fermi level (methods run: r²SCAN) used 5.6 vCPU-minutes.", "A calculation may also rest on runs that weren't added for it."]}}